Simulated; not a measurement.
{"formula": "CuGaTe2", "space_group": "I-42d", "property": "an insulator's band gap by Slater's half-occupation idea, a semilocal stand-in for GW", "method": {"name": "the DFT-1/2 method, starting from the crystal as relaxed in r²SCAN+rVV10", "program": "VASP 6.6.1; Quantum ESPRESSO 7.5 for the free atoms' tabulated potentials", "run_in": "PBEsol-1/2", "in_general": "Ferreira, Marques and Teles's method (2008) adds to PBEsol the change in an atom's potential on losing half an electron, cut off to give the widest gap. It is self-consistent, without spin–orbit coupling. Against Tran and Blaha's measured gaps (2017), ours average 0.3 eV too wide for 32 semiconductors (at worst 1.0), and too narrow for five wide-gap oxides (0.5), seven wide-gap halides (1.0), and copper(I) oxide and halides (0.9). Quantum ESPRESSO's atomic code gives that change in the potential, and VASP the levels. Our own scripts trim the change, add it to the PAW data, choose the shells and radii, and find the band edges.", "caveats": ["The compounds of copper(I) that we compared with measurement have much Cu d at the top too. On average the gaps of three halides and an oxide came out 0.9 eV too narrow, and those of six chalcopyrites with S, Se or Te 0.3 eV.", "Its base functional and its rule for d shells were kept here partly because the alternatives overshot measured gaps further, and this crystal may have been among those compared."]}, "values": {"band_gap_in_PBEsol-1/2_in_eV": 1.19, "excess_of_the_least_direct_gap_over_the_band_gap_in_PBEsol-1/2_in_eV": 0}, "structure": {"cell": {"a": 6.002, "c": 11.954}, "sites": [["Cu", "4a", 0, 0, 0], ["Ga", "4b", 0, 0, 0.5], ["Te", "8d", 0.2382, 0.25, 0.125]], "relaxed_in": "r²SCAN+rVV10", "starting_structure": "a calculated one from the Materials Project"}, "notes_on_the_results": {"notes": ["Band gap in PBEsol-1/2, by VASP, on the structure that r²SCAN+rVV10 gave: 1.19 eV, direct, at Γ.", "In plain PBEsol, the valence top's projection on the atoms' orbitals is 53% Te p and 39% Cu d. Half an electron was taken from each of Te 5p and Cu 3d.", "The radii were scanned on a coarser k-mesh, where plain PBEsol gives a gap of 0.34 eV. With Te 5p's potential cut off at 1.84, 2.15 and 2.51 Å, the gap is 1.06, 1.18 and 1.06 eV, against 0.63 without it, so 2.14 Å was taken, at the peak of a curve through those. With Cu 3d's potential cut off at 0.90, 1.06 and 1.24 Å, the gap is 1.15, 1.18 and 1.15 eV, against 0.68 without it, so 1.05 Å was taken, at the peak of a curve through those.", "With the correction, the projection is 53% Te p and 41% Cu d at the valence top, and 44% Ga s, 26% Te s and 20% Te p at the conduction bottom. The compounds of copper(I) that we compared with measurement have much Cu d at the top too. On average the gaps of three halides and an oxide came out 0.9 eV too narrow, and those of six chalcopyrites with S, Se or Te 0.3 eV.", "Band gap in r²SCAN+rVV10 itself, by our DFT code in the ground state: 0.78 eV, direct, at Γ."]}, "run_times": {"this_calculation": ["VASP, PBEsol-1/2 ground state and band-edge search, with the coarser runs that choose the correction (8 atoms, 5×5×5 k-mesh): 3.2 min on 16 vCPUs (AMD EPYC)."]}}